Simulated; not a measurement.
{"formula": "Y3Cu2Ge3", "space_group": "Cmcm", "property": "Bader charges", "method": {"name": "r²SCAN, with Bader's analysis of the density", "program": "our DFT code", "known_error": "In our tests on over 100 crystals, our DFT code's and VASP's mean charges of an element differed by 0.01 e in the median, and by about 0.3 e at most, in perchlorates, where our DFT code's match a calculation with all the electrons."}, "notes": ["Sites are numbered by element in the order of the structure's list, and are given only where an element's atoms differ by 0.05 e or more.", "A Bader charge is not an oxidation state: in a salt it's usually smaller, and in an alloy it also counts how the atoms share the space.", "Our own script averages the atoms' charges, and gives any maximum of the density on a bond between two like atoms of a non-metal or metalloid to those atoms.", "Electrons between the atoms, as in an electride, count as an atom's unless the density has a maximum there.", "The remaining notes are on the crystal's structure and ground state.", "r²SCAN can give a metal moments that are too large, or that the real one lacks, and can choose the wrong order."], "caution": "The crystal's structure or ground state is in some doubt; see the notes after the results.", "values": {"mean_charges_e": {"Y": 1.57, "Cu": -0.45, "Ge": -1.27}, "charges_of_unlike_sites_e": {"Y1": 1.51, "Y2": 1.59, "Ge1": -1.75, "Ge2": -1.02}, "mean_basin_volumes_Å3": {"Y": 16.6, "Cu": 16.5, "Ge": 24.6}}, "structure": {"cell": {"a": 4.2, "b": 10.563, "c": 14.114}, "sites": [["Y", "4c", 0, 0.1316, 0.25], ["Y", "8f", 0, 0.4156, 0.1129], ["Cu", "8f", 0, 0.2886, 0.5919], ["Ge", "4c", 0, 0.8337, 0.25], ["Ge", "8f", 0, 0.1134, 0.0413]], "relaxed_in": "r²SCAN", "starting_structure": "a calculated one from the Alexandria database"}, "ground_state": {"method": "r²SCAN", "program": "our DFT code", "energy_above_hull_meV_per_atom": 52, "magnetic_order": "ferromagnetic", "kind_of_order_is_decided_in_this_method": false}, "notes_on_the_results": {"notes": ["The remaining notes are on the crystal's structure and ground state.", "The magnetic order is undecided, since the lowest states are too close to rank with confidence."]}, "run_times": {"this_property": ["Our DFT code, r²SCAN single point with Bader charges (16 atoms, 288 k-points, spin-polarised): 77 s on 16 vCPUs (Intel Xeon)."]}}